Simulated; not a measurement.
{"formula": "SnO2", "space_group": "Pbcn", "property": "band gap under pressure", "method": {"name": "r²SCAN, from cells of slightly less and more volume with the shape and atoms relaxed, at 0 K", "program": "dft", "known_error": "In our tests of r²SCAN on nine mostly stiff crystals without moments, the gap's dE/d ln V was on average 1.0 eV from the measured one and its dE/dP 7 meV per GPa, though a soft crystal's error per GPa can be many times that."}, "notes": ["The slopes leave out spin–orbit coupling, which can change them.", "The remaining notes are on the crystal's structure and ground state.", "A real form can lie above another if it is made at high pressure or temperature. DFT can also misrank two forms, as r²SCAN puts rutile above anatase, and hcp Co above bcc.", "The gap of an oxide of Zn, Cd, In or tetravalent Sn in r²SCAN is often half the real one."], "structure": {"cell": {"a": 4.721, "b": 5.758, "c": 15.903}, "sites": [["Sn", "4c", 0, 0.0297, 0.25], ["Sn", "8d", 0.0028, 0.3476, 0.084], ["O", "8d", 0.2082, 0.3745, 0.5294], ["O", "8d", 0.2128, 0.0719, 0.3622], ["O", "8d", 0.2271, 0.3035, 0.1949]], "relaxed_in": "r²SCAN", "starting_structure": "a calculated one from the Materials Project"}, "values": {"gap_slope_with_pressure_meV_per_GPa": 62.9, "gap_slope_with_log_volume_eV": -12.2, "least_direct_gap_slope_with_log_volume_eV": -12.3, "hydrostatic_bulk_modulus_GPa": 194}, "measured": ["Measured on SnO2 (cassiterite, P42/mnm): bulk modulus 200 GPa (isothermal).", "Measured on SnO2 (P42/mnm): bulk modulus 212.3 GPa (single crystal, 298 K, ultrasonic pulse superposition).", "Measured on SnO2 (cassiterite, P42/mnm): bulk modulus 218 GPa (isothermal)."], "ground_state": {"method": "r²SCAN", "program": "dft", "energy_above_hull_meV_per_atom": 11, "band_gap_eV": 1.95, "band_gap_with_spin_orbit_eV": 1.95, "magnetic_order": "none"}, "notes_on_the_results": {"notes": ["With 2% less and more volume (steps of 0.02 in ln V), and the shape and atoms relaxed, the pressure changes by +4.04 and −3.72 GPa, which is a bulk modulus of 194 GPa. Each 1% of volume changes a by 0.44%, b by 0.31% and c by 0.25%.", "The r²SCAN gap changes by +249 meV when squeezed and by −240 meV when stretched, so dE/d ln V is −12.21 eV and dE/dP is 62.9 meV per GPa.", "The least direct gap changes by +251 meV when squeezed and by −240 meV when stretched, so its dE/d ln V is −12.27 eV and its dE/dP is 63.2 meV per GPa.", "The remaining notes are on the crystal's structure and ground state.", "The crystal lies 11 meV per atom above another structure of this formula, one from the Materials Project in space group P4_2/mnm."]}, "run_times": {"this_property": ["r²SCAN relaxation in a fixed cell, 6 runs (36 atoms, 100 k-points): from 21 s (2 steps) to 32 s (4 steps) on 16 vCPUs (AMD EPYC), summing to 2.6 min.", "r²SCAN single point with band energies, 3 runs (36 atoms, 24 k-points): from 14 s (bands at 54 k-points) to 14 s (bands at 39 k-points) on 16 vCPUs (AMD EPYC), summing to 42 s.", "Together these used 54 vCPU-minutes."]}}